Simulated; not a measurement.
{"formula": "K2TeI6", "space_group": "P2_1/c", "property": "point defect", "of": {"defect": "interstitial Te"}, "method": {"name": "r²SCAN+rVV10 supercell at one k-point, searched from several starting structures in PBEsol, corrected for its size, and set against HSE06's band edges", "program": "VASP 6.6.1, with our DFT code for the band edges and the permittivity, and pydefect 0.10.1 for the correction"}, "notes": ["Charges from +4 to 0 were calculated, in a supercell of 54 atoms whose images lie 11.4 Å apart. There, at one mean-value k-point, away from Γ, VASP relaxed 19 defect structures with PBEsol, and then, with r²SCAN+rVV10, the best at each charge that the defect held. A relaxation stops, often at its first step in the second functional, once it is predicted to gain under 4 meV more in the first or 8 meV in the second, and that gain is counted. One that runs out of steps may have up to 50 meV left. The size correction (after Kumagai and Oba) uses a static permittivity of 8.2 to 8.8 by axis.", "Each charge's spin was chosen at a k-point that splits degenerate levels, and in PBEsol unless another came close there, so a higher one may be the true one. Only its likeliest places were calculated, so a lower one may have been missed. Only the nearest neighbours are listed, so longer bonds may be left out.", "The remaining notes are on the crystal's structure and ground state.", "The gap of a halide in r²SCAN+rVV10 is typically 25 to 35% too narrow, by our tests.", "With spin–orbit coupling a gap in r²SCAN+rVV10 is usually too narrow, so it needn't be nearer the real one than the gap without."], "caution": "Some of these results are doubtful; see the notes after them.", "values": {"stable_charges": null, "transition_levels": null, "formation_energy_with_fermi_level_at_valence_band_top_eV": null, "formation_energy_with_fermi_level_in_mid_gap_eV": null}, "structure": {"cell": {"a": 7.889, "b": 8.269, "c": 13.759, "beta": 124.45}, "sites": [["K", "4e", 0.2818, 0.0854, 0.7532], ["Te", "2a", 0, 0, 0], ["I", "4e", 0.1636, 0.0047, 0.2533], ["I", "4e", 0.2307, 0.6976, 0.0382], ["I", "4e", 0.3529, 0.1968, 0.0466]], "relaxed_in": "r²SCAN+rVV10", "starting_structure": "a calculated one from the Materials Project"}, "ground_state": {"method": "r²SCAN+rVV10", "program": "our DFT code", "energy_above_hull_meV_per_atom": 0, "magnetic_order": "none"}, "notes_on_the_results": {"notes": ["The band edges are HSE06's, by our DFT code, 2.2 eV apart. Aligned by the mean electrostatic potential, HSE06's valence-band top lies 0.21 eV below r²SCAN+rVV10's, and its conduction-band bottom 0.15 eV above r²SCAN+rVV10's, whose gap is 1.81 eV with the supercell's settings. These values leave out spin–orbit coupling, which narrows the ground state's gap by 0.24 eV. Unless it is said below, a deep level stays put while those edges move, so its depth changes by that edge's shift.", "The defect's levels aren't settled, since at a charge of +4, +3 and +2 the whole cell rearranged. Started from the same rearrangement, the perfect supercell gains nothing that matters in PBEsol, so the rearrangement is the defect's own, and reaches too far for this cell.", "The study goes on without counting those runs of the defect, so none of the numbers below is settled. That leaves no calculated state at a charge of +4 and +3, though one there may be stable. It may lie far lower, so any formation energy below may be far too high, and any charge beyond those that were calculated is a guess. As the Fermi level rises through the gap, the defect's charge goes from +2 to +1, then 0. (+2/+1) lies 0.34 eV above the valence-band top and 1.83 eV below the conduction-band bottom. (+1/0) lies 0.43 eV above the valence-band top and 1.74 eV below the conduction-band bottom.", "At a charge of +2, it has 4 I at 2.75 to 3.28 Å and 1 Te at 3.09 Å, and 2 I atoms have moved 1.1 to 1.2 Å off their sites. At a charge of +1, with one unpaired electron and 46% of the atoms' spin on one Te, it has 2 I at 2.70 to 3.20 Å and 1 Te at 2.94 Å, and one I atom has moved 1.0 Å away from it. At a charge of 0, it has 2 I at 2.74 to 3.30 Å and 1 Te at 2.89 Å, and one I atom has moved 1.1 Å away from it.", "Formation energy, not settled: 1.21 eV with the Fermi level in mid-gap (0.44 eV at the valence-band top and 1.21 eV at the conduction-band bottom), with a chemical potential, counted from the element at 0 K, of 0.00 eV for Te, in equilibrium with elemental Te and solid KI from the Materials Project. By these energies the crystal can't form from I₂ at 1000 K and 1 bar (−1.06 eV for I), so the growth that needs the least of that gas is taken, whether or not it is the best.", "At a charge of +1 the defect can capture an electron from the conduction-band bottom, which frees 1.74 eV. Its luminescence isn't settled, since its levels aren't, so these numbers are only for information. The atoms then move, by 12.2 amu^½ Å in mass-weighted distance, and give 0.51 eV to phonons, so the emission peaks at 1.23 eV. Of that relaxation, 0.10 eV is the correction for the cell's size, mostly for the ions' polarisation beyond it. The motion and its forces are only those within the cell. By the forces that set off that motion, the phonons' mean energy is 11 meV, and so the Huang–Rhys factor is 45. That makes the band 0.18 eV wide at half its height in the cold, and 0.38 eV at 300 K. The two states' parabolas cross 0.74 eV up, which is the classical barrier to capture without light. Any error in HSE06's gap passes into these energies.", "At a charge of +4, +3 and +2 at least one starting structure didn't settle, or rearranged the whole cell, and is left out. No run was made at a negative charge, since the search stops where PBEsol shows no level of the defect's own for more electrons, so such a state isn't ruled out.", "These further numbers aren't settled. States at a charge of +4, +3 and +2 aren't counted, since the whole cell rearranged. If they are counted, then by r²SCAN+rVV10's own states, at +4, +3, +2, +1 and 0, (+2/0) lies 0.68 eV above the valence-band top, the uncounted state at a charge of +4 misses being stable by 0.18 eV and the uncounted state at a charge of +3 misses being stable by 0.85 eV.", "The remaining notes are on the crystal's structure and ground state.", "Only estimates put some other structures of this formula higher, so one may still be lower. They rest partly on a stored DFT result in our DFT code's r²SCAN, shifted by a fit to the scale of our DFT code's r²SCAN+rVV10, and partly on a structure that a learned potential relaxed, and DFT didn't.", "The ground state's band edges weren't searched for again with spin–orbit coupling, so its gap with that may be too wide."], "on_the_method": {"known_error": "This sort of defect wasn't checked systematically, but donors' levels deeper than 0.1 eV were 0.4 eV from measured ones on average, and anion vacancies' 0.6 eV; formation energies were 0.5 eV off for Schottky and Frenkel pairs, nearly all in halides, and a like calculation of neutral oxygen vacancies was 0.8 eV off."}}, "run_times": {"this_property": ["Our DFT code, r²SCAN single point (18 atoms, 18 k-points): 20 s on 4 vCPUs (AMD EPYC).", "Our DFT code, r²SCAN single point (18 atoms, 60 k-points): 16 s on 16 vCPUs (AMD EPYC).", "Our DFT code, r²SCAN single point with band energies, 6 runs (18 atoms): from 9 s (36 k-points, bands at 4 k-points) to 25 s (18 k-points, bands at 56 k-points) on 16 vCPUs (AMD EPYC), summing to 86 s.", "Our DFT code, HSE06 single point with band energies (18 atoms, 18 k-points, bands at 4 k-points): 3.4 min on 32 vCPUs (AMD EPYC).", "Our DFT code, r²SCAN DFPT Γ-point phonons, permittivity and Born charges with their ground state (18 atoms, 24 k-points, further k-points of its own for the field's response): 3.5 min on 16 vCPUs (Intel Xeon).", "pydefect, finite-size charge corrections, 19 runs: 2 to 3 s each on 4 vCPUs (AMD EPYC), summing to 44 s.", "Its runs, timed or not, include those on the perfect crystal, and any on an element, but not those behind its hull of competing phases."]}}